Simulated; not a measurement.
{"series": "Loss of a proton from Zr(IV) with 1 × citrate, at a net charge of q", "what_changes": "the net charge q, by protons", "about": "These values are gathered from the members' own records, and the series may have further members that aren't given here. A pair of members is compared in the methods that have both. The methods disagree on it if two put it in opposite orders, each by more than any stated margin, and it's otherwise too close to tell if one is within that margin. Signs are counted likewise. A percentage is null where the mean size is within the margin. Agreement between methods doesn't show that they're right.", "quantities": [{"quantity": "pKa, with 12 outer waters", "methods_and_checks": ["Single points in def2-TZVPD and SMD water, with any CCSD(T) in a local approximation (DLPNO) and near its basis limit, on B3LYP-D4's structures and vibrations of the lowest forms that a learned potential proposed, at 25 °C. Any CCSD(T) has ωB97M-V's outer waters. All methods share their arrangements, which scatter by about 6 kJ/mol a solute, so small differences between members may be chance. Against 183 pKa values of complexes and oxoacids that were measured, or follow from measured constants, ωB97M-V's values with 12 outer waters were 1.6 powers of ten off on average (26% of their mean size), with a mean error of −0.3. The other methods' average misses were: PBE0-D3(BJ) 2.2, r²SCAN-D4 2.6, CCSD(T) 2.1 (on 81). Between like-charged cases that differ only in the ion or the ligand, the 1548 changes were off by 55% of their measured mean size, and 90% of the 1221 of a power of ten or more had the right sign. Within one oxidation state, the 563 changes were off by 80% of their measured mean size, and 85% of the 362 of a power of ten or more had the right sign. The check of ωB97M-V, whose marks were 2 powers of ten, 50% and 85%, was missed. "], "members": [{"member": "q = +2", "note": "[Zr(C₆H₆O₇)(H₂O)₅]²⁺ ⇌ [Zr(C₆H₅O₇)(H₂O)₅]⁺ + H⁺.", "ωB97M-V": -1.5, "PBE0-D3(BJ)": -1.4, "r²SCAN-D4": -2.4}, {"member": "q = 0", "note": "[Zr(C₆H₅O₇)(OH)(H₂O)₄] ⇌ [Zr(C₆H₅O₇)(OH)₂(H₂O)₂]⁻ + H₂O + H⁺.", "ωB97M-V": 4.1, "PBE0-D3(BJ)": -0.6, "r²SCAN-D4": 1.3}], "agreement": {"margin": 0.5, "all methods": {"on_each_member's_sign": {"agree": 1, "disagree": 1}, "on_each_pair's_order": {"agree": 1, "disagree": 0}}, "PBE0-D3(BJ) against ωB97M-V": {"on_each_member's_sign": {"agree": 1, "disagree": 1}, "on_each_pair's_order": {"agree": 1, "disagree": 0}, "mean_difference": -2.3, "mean_absolute_difference_as_percent_of_the_mean_size": 85.7, "mean_absolute_difference_in_changes_between_members_as_percent_of_their_mean_size": 85.7}, "r²SCAN-D4 against ωB97M-V": {"on_each_member's_sign": {"agree": 2, "disagree": 0}, "on_each_pair's_order": {"agree": 1, "disagree": 0}, "mean_difference": -1.85, "mean_absolute_difference_as_percent_of_the_mean_size": 66.1, "mean_absolute_difference_in_changes_between_members_as_percent_of_their_mean_size": 33.9}}}, {"quantity": "pKa, with no outer waters", "methods_and_checks": ["Single points in def2-TZVPD and SMD water, with any CCSD(T) in a local approximation (DLPNO) and near its basis limit, on B3LYP-D4's structures and vibrations of the lowest forms that a learned potential proposed, at 25 °C. Each species' form was chosen by ωB97M-V, allowing for outer waters, and so needn't be its lowest without them, or in another method. Against 184 pKa values of complexes and oxoacids that were measured, or follow from measured constants, ωB97M-V's values with no outer waters were 3.7 powers of ten off on average (61% of their mean size), with a mean error of −1.6. The other methods' average misses were: PBE0-D3(BJ) 3.7, r²SCAN-D4 3.6, LC-ωPBE-D3(BJ) 3.8, CCSD(T) 4.3 (on 98). Between like-charged cases that differ only in the ion or the ligand, the 1583 changes were off by 91% of their measured mean size, and 87% of the 1256 of a power of ten or more had the right sign. Within one oxidation state, the 564 changes were off by 118% of their measured mean size, and 85% of the 363 of a power of ten or more had the right sign. The check of ωB97M-V, whose marks were 2 powers of ten, 50% and 85%, was missed. "], "members": [{"member": "q = +2", "note": "[Zr(C₆H₆O₇)(H₂O)₅]²⁺ ⇌ [Zr(C₆H₅O₇)(H₂O)₅]⁺ + H⁺.", "ωB97M-V": -4.5, "PBE0-D3(BJ)": -2.1, "r²SCAN-D4": -3.4, "LC-ωPBE-D3(BJ)": -1.8}, {"member": "q = 0", "note": "[Zr(C₆H₅O₇)(OH)(H₂O)₄] ⇌ [Zr(C₆H₅O₇)(OH)₂(H₂O)₂]⁻ + H₂O + H⁺.", "ωB97M-V": 1.3, "PBE0-D3(BJ)": 1.9, "r²SCAN-D4": 2.4, "LC-ωPBE-D3(BJ)": 2.3}], "agreement": {"margin": 0.5, "all methods": {"on_each_member's_sign": {"agree": 2, "disagree": 0}, "on_each_pair's_order": {"agree": 1, "disagree": 0}}, "PBE0-D3(BJ) against ωB97M-V": {"on_each_member's_sign": {"agree": 2, "disagree": 0}, "on_each_pair's_order": {"agree": 1, "disagree": 0}, "mean_difference": 1.5, "mean_absolute_difference_as_percent_of_the_mean_size": 51.7, "mean_absolute_difference_in_changes_between_members_as_percent_of_their_mean_size": 31.0}, "r²SCAN-D4 against ωB97M-V": {"on_each_member's_sign": {"agree": 2, "disagree": 0}, "on_each_pair's_order": {"agree": 1, "disagree": 0}, "mean_difference": 1.1, "mean_absolute_difference_as_percent_of_the_mean_size": 37.9, "mean_absolute_difference_in_changes_between_members_as_percent_of_their_mean_size": 0.0}, "LC-ωPBE-D3(BJ) against ωB97M-V": {"on_each_member's_sign": {"agree": 2, "disagree": 0}, "on_each_pair's_order": {"agree": 1, "disagree": 0}, "mean_difference": 1.85, "mean_absolute_difference_as_percent_of_the_mean_size": 63.8, "mean_absolute_difference_in_changes_between_members_as_percent_of_their_mean_size": 29.3}}}]}